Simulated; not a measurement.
{"formula": "GaCl2F", "space_group": "Pnna", "property": "effective masses", "method": {"name": "r²SCAN+rVV10 without spin–orbit coupling or phonons, as the bare bands' conductivity masses, averaged over each edge's carriers at 300 K", "program": "The DFT code and BoltzTraP2 26.3.1", "known_error": "In our tests against HSE06 with spin–orbit coupling, r²SCAN's mean masses were 8% off for the electrons of 12 semiconductors and 13% off for the holes of nine, which were mostly too light."}, "notes": ["A carrier's mass is the harmonic mean over directions.", "The distance to the next band is the least at one k-point, among the states within 0.1 eV of the edge.", "Spin–orbit coupling splits a degenerate valence top, and can make the holes' density-of-states mass lighter.", "Values are capped at 50 mₑ. A heavier mass is only rough, and the interpolation's noise can make it far too light.", "Coordinates of k are in the reciprocal axes of the conventional cell.", "The remaining notes are on the crystal's structure and ground state.", "The gap of a halide in r²SCAN+rVV10 is typically 25 to 35% too narrow, by our tests."], "structure": {"cell": {"a": 5.857, "b": 4.535, "c": 14.476}, "sites": [["Ga", "4c", 0.25, 0, 0.1602], ["Cl", "8e", -0.0123, 0.2495, 0.0994], ["F", "4d", 0.3807, 0.25, 0.25]], "relaxed_in": "r²SCAN+rVV10", "starting_structure": "a calculated one from the Alexandria database"}, "values": {"electron_mass_mₑ": 0.58, "electron_masses_by_direction_mₑ": {"along b": 0.51, "along a": 0.56, "along c": 0.69}, "electron_density_of_states_mass_mₑ": 0.57, "effective_density_of_conduction_states_at_300_K_per_cm3": 1.1e+19, "conduction_bottom_at": "Γ", "distance_to_the_next_conduction_band_eV": 0.31, "hole_mass_mₑ": 2.9, "hole_masses_by_direction_mₑ": {"along a": 1.4, "along b": 3.0, "along c": "over 50"}, "hole_density_of_states_mass_mₑ": 12, "effective_density_of_valence_states_at_300_K_per_cm3": 9.9e+20, "valence_top_at": "zone-boundary point k = (0.5, 0.5, 0.5)", "distance_to_the_next_valence_band_eV": 0.0}, "ground_state": {"method": "r²SCAN+rVV10", "program": "dft", "energy_above_hull_meV_per_atom": 57, "magnetic_order": "none"}, "notes_on_the_results": {"notes": ["Holes, whose edge lies at the zone-boundary point k = (0.5, 0.5, 0.5): 1.42 mₑ along a, 3.00 along b and 100 along c, with a harmonic mean of 2.87. Their density-of-states mass, with all bands and valleys, is 11.6 mₑ. Two bands meet at the edge, to within 5 meV."]}, "run_times": {"this_property": ["r²SCAN+rVV10 single point with band energies, 6 runs (16 atoms, 24 k-points): from 5 s (bands at 36 k-points) to 23 s (bands at 320 k-points) on 16 vCPUs, summing to 84 s.", "r²SCAN+rVV10 single point with band energies (16 atoms, 24 k-points, bands at 1 k-point): 18 s on 4 vCPUs (Intel Xeon).", "BoltzTraP2, band interpolation and Boltzmann transport (16 atoms, 10 bands, 582 irreducible k-points): 16 s on 4 vCPUs (AMD EPYC).", "Together these used 25 vCPU-minutes."]}}